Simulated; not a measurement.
{"step": "RuO4* → RuO3* + O*", "covered_by": "O*, 10 in the cell, or 9.8 a nm²", "face": "Ru(0001)", "about": "Part of a network of reactions for the thermal atomic layer deposition of Ru on itself. The slab was cut from the crystal at rev-vdW-DF2's lattice (a = 2.711, c = 4.276 Å), and is 6.4 Å thick, with its lowest 50% of atoms held. In rev-vdW-DF2's tests of this slab with Cl, CO and an adatom, a finer k-mesh than the energies' moved an energy of adsorption by up to 0.01 eV (0.5%), a wider cell (where the site was the same) by 0.01 eV (0.6%), and more held layers by 0.07 eV (3.3%), where the percentages are of those energies' mean size.", "method": "Plane-wave PAW DFT in our DFT code. rev-vdW-DF2 made the structures and vibrations, from starts that learned potentials proposed, and r²SCAN+rVV10, optB88-vdW and RPBE are single points on those structures. optB88-vdW is close kin to rev-vdW-DF2, so their agreement shows little. RPBE has no dispersion, so it binds large fragments too weakly, to the slab and to each other. A star marks what is adsorbed. Energies are electronic, with no zero-point energy unless they say so. PET-MAD ran with D3 dispersion. The slab is Ru64, with its lowest 32 atoms held, in a cell of 1.02 nm² by 22.5 Å, with a dipole correction. Its k-mesh is 2×2 shifted for structures and 3×3 shifted for energies, which are extrapolated from a Gaussian smearing of 0.2 eV. Each energy had a search for lower electronic states. rev-vdW-DF2's also tested for a magnet, and the other methods have spin only where it found one. In a bond or a structure the slab's atoms are marked (s) and the layer's (l), and z is from the slab's highest atom under the layer alone. Atoms count as bonded within 1.22 times the sum of their covalent radii plus 0.1 Å, and hollows of different stacking aren't told apart. Wavenumbers are with the slab held still, so by the reduced mass the stretch of a bond to one of its atoms is too low, by up to about half where that atom is much the lighter. The layer is held still too, so the stretch of a heavy atom's bond to one of its light atoms can be several times too low. The layer's copies are spectators, and whatever the equation names is added to them. Every structure has that same count, which stay whole on the slab but are arranged anew, and its energy is taken against the layer alone, as its own search arranged it, which needn't be the lowest way. What is added can squeeze the spectators into the rest of a small cell, which can cost more than on a wide face at this coverage. Only a metal atom that is added, bare or in a complex, may bond to spectators, and not if one of its ligands is their like. Any other bond to one counts as another species, and so as another step. Whether such a layer would form, or last at a process's temperature, isn't tested here. Each reactant and product is at its lowest found, in a cell of its own with the whole layer. But RuO4* was sought by landing the free molecule, so a lower form may lie behind a barrier. A path may pass through such a form, and the values still count from the given one.", "the_layer_alone_in_rev-vdW-DF2": {"copies_by_their_bonds": {"O to 3 Ru": 10}}, "search": "The learned potential PET-MAD began 18 scans and 40 guesses with the bonds half made, tried tops in 64 further arrangements of the spectators, and refined the lowest. DFT tried 3 of its lowest paths, and a lower one may exist. Moves between sites, of the spectators too, are taken to be faster than the step.", "known_errors": ["Against 15 barriers of small molecules on Ru, Rh, Ir and NiAl, derived from measurements (three are those of functionals that match molecular beams, one of them RPBE), the mean absolute error was 0.41 eV (46% of the mean size) in rev-vdW-DF2, 0.50 (55%) in r²SCAN+rVV10, 0.35 (39%) in optB88-vdW and 0.16 (18%) in RPBE. On average rev-vdW-DF2 put the 7 from the gas 0.56 eV (77%) too low, the 5 splittings on the surface 0.29 eV (31%) too low and the 3 recombinations 0.28 eV (22%) too high. In rev-vdW-DF2, 29 differences between them of over 0.2 eV (0.87 on average) were 58% off, and 86% had the right sign. So rev-vdW-DF2 missed our pass mark (0.2 eV and 25%, with differences under 50% off and 85% right in sign). RPBE met it. Trends between faces are barely tested. No measured case had a halogen, a precursor or a large ligand, or was on Mo or a silicide.", "In all 26 whole reactions that were checked against tabulated enthalpies (of metal halides, carbonyls and RuO₄), all four methods put the way from the gaseous precursor to the film too far uphill, by a mean 1.6 to 1.9 eV a molecule (47% to 57% of the mean size). Their spread doesn't show this error, and how it's shared among the steps is unknown.", "That check is of clean faces. Among spectators only two values were checked, water's binding among O on Ru and CO's barrier to burning among O on Rh (with 0.44 of a layer, against the measured 0.5), and the mean absolute error was 0.18 eV (20% of the mean size) in rev-vdW-DF2, 0.33 (37%) in r²SCAN+rVV10, 0.18 (21%) in optB88-vdW and 0.27 (30%) in RPBE. These are too few for a pass.", "A lower arrangement may exist. A fragment that is no step's reactant has seldom had such a start.", "Of 161 random states and tops on covered faces, a search twice as long from another seed found one lower by over 0.1 eV for 29 (18%), by 1.12 eV at most, and only a higher one for 25. It found one for 1 of the 2 that had none.", "In 14 random cases with no spin in the narrower cells, VASP's r²SCAN+rVV10 gave the saddles' heights over their two ends within 0.008 eV of this program's on average (1.0% of their mean size), and 0.04 eV at worst."], "outcome": "The top is a saddle that was converged on DFT's forces, with a negative curvature along its mode. DFT relaxations from its two sides gave the structures before and after it. Those could stop at 0.05 eV/Å, so either may be a shelf and no true minimum.", "top_above_the_reactants_eV": {"covered": {"rev-vdW-DF2": 0.13, "r²SCAN+rVV10": 0.1, "optB88-vdW": 0.19, "RPBE": 0.35, "range": "0.25 eV, 130% of their mean size (0.09 eV without RPBE)"}, "clean": {"rev-vdW-DF2": 0.13, "r²SCAN+rVV10": 0.08, "optB88-vdW": 0.14, "RPBE": 0.22}}, "top_above_the_free_molecule_eV": {"covered": {"rev-vdW-DF2": -2.17, "r²SCAN+rVV10": -2.9, "optB88-vdW": -2.14, "RPBE": -0.19, "range": "2.71 eV, 146% of their mean size (0.76 eV without RPBE)", "signs": "agree"}, "clean": {"rev-vdW-DF2": -4.57, "r²SCAN+rVV10": -5.36, "optB88-vdW": -4.55, "RPBE": -2.63}}, "top_above_the_products_eV": {"covered": {"rev-vdW-DF2": 1.15, "r²SCAN+rVV10": 1.22, "optB88-vdW": 1.14, "RPBE": 1.18, "range": "0.08 eV, 7% of their mean size (0.08 eV without RPBE)"}, "clean": {"rev-vdW-DF2": 1.34, "r²SCAN+rVV10": 1.43, "optB88-vdW": 1.34, "RPBE": 1.57}}, "reaction_energy_eV": {"covered": {"rev-vdW-DF2": -1.02, "r²SCAN+rVV10": -1.12, "optB88-vdW": -0.96, "RPBE": -0.83, "range": "0.29 eV, 30% of their mean size (0.16 eV without RPBE)", "signs": "agree"}, "clean": {"rev-vdW-DF2": -1.22, "r²SCAN+rVV10": -1.35, "optB88-vdW": -1.2, "RPBE": -1.35}}, "rise_of_the_top_from_the_clean_face_eV": {"rev-vdW-DF2": 2.4, "r²SCAN+rVV10": 2.46, "optB88-vdW": 2.41, "RPBE": 2.44, "range": "0.06 eV, 2% of their mean size (0.06 eV without RPBE)", "signs": "agree"}, "entrance": "PET-MAD pressed the molecule through the layer onto the slab and lifted it off in several ways, and DFT relaxed only the highest point of the lowest one or two, with the height of its centre held and springs that keep its bonds from stretching far, which can raise it. A point whose layer then moved by over 0.8 Å is passed over, so the easiest way in may be lower. It lay 3.5 Å from the slab, and at -0.26 eV against the free molecule in rev-vdW-DF2. So no clear barrier over the gas was seen, but the potential may hide one further in.", "rates": {"about": "By transition-state theory, at kT/h over the highest in free energy of the top and the two sides, with no tunnelling, diffusion or count of equivalent paths. Where two fragments meet, a constant is per site, and is to be multiplied by both coverages. The adsorbate's atoms vibrate harmonically on a rigid slab, with imaginary modes and those under 50 cm⁻¹ raised to that, which understates the entropy of what is loosely bound. They leave out the layer's own vibrations and the entropy of its arrangements.", "°C": [200, 300, 400], "forward": {"rev-vdW-DF2_zero_point_change_to_the_top_eV": -0.02, "rev-vdW-DF2_prefactor_over_the_top_at_300_°C_per_s": "2.0e+12", "log10_rate_constant_per_s": {"rev-vdW-DF2": [11.1, 11.3, 11.5], "r²SCAN+rVV10": [11.3, 11.5, 11.7], "optB88-vdW": [10.4, 10.8, 11.0], "RPBE": [8.7, 9.4, 9.8], "range": [2.6, 2.1, 1.9], "range_without_RPBE": [0.9, 0.7, 0.7]}}, "backward": {"rev-vdW-DF2_zero_point_change_to_the_top_eV": -0.02, "rev-vdW-DF2_prefactor_over_the_top_at_300_°C_per_s": "7.5e+12", "log10_rate_constant_per_s": {"rev-vdW-DF2": [0.8, 2.9, 4.4], "r²SCAN+rVV10": [0.1, 2.3, 3.9], "optB88-vdW": [0.9, 3.0, 4.5], "RPBE": [0.5, 2.7, 4.2], "range": [0.8, 0.7, 0.6], "range_without_RPBE": [0.8, 0.7, 0.6]}}, "from_the_gas": {"about": "Of an ideal gas that is trapped at every collision, and then either leaves or takes this step, on 15 sites a nm². It assumes a free way to where the path begins, which may be a ready hole in the layer, so the real chance may be orders of magnitude lower.", "collisions_per_site_and_s_at_10_Pa": [6300.0, 5700.0, 5300.0], "log10_chance_per_collision_if_the_way_in_is_free": {"rev-vdW-DF2": [0.0, 0.0, 0.0], "r²SCAN+rVV10": [0.0, 0.0, 0.0], "optB88-vdW": [0.0, 0.0, 0.0], "RPBE": [-2.9, -3.1, -3.3], "range": [2.9, 3.1, 3.3], "range_without_RPBE": [0.0, 0.0, 0.0]}}}, "in_rev-vdW-DF2": {"apart": {"RuO4*": "Ru to 2 Ru; O to 1 Ru (×2); O to 2 Ru", "RuO3*": "Ru to 3 Ru; O to 1 Ru (×3)", "O*": "O to 3 Ru"}, "along_the_path": {"before": {"eV_against_the_top_on_the_structures_mesh": -0.01, "parting_Ru1–O2_Å": 2.0, "bonded": "Ru to 3 Ru; O to 2 Ru (×2); O to 1 Ru"}, "top": {"eV_against_the_top_on_the_structures_mesh": 0.0, "parting_Ru1–O2_Å": 2.2, "bonded": "Ru to 3 Ru; O to 2 Ru (×2); O to 1 Ru"}, "after": {"eV_against_the_top_on_the_structures_mesh": -0.36, "parting_Ru1–O2_Å": 2.9, "bonded": "Ru to 3 Ru; O to 3 Ru; O to 1 Ru; O to 2 Ru"}}, "at_the_top": {"bonds_to_the_slab_Å": {"Ru1–Ru(s)": [2.66, 2.67, 2.72], "O2–Ru(s)": [1.96, 2.06], "O4–Ru(s)": [1.96], "O5–Ru(s)": [2.0, 2.16]}, "own_bonds_Å": {"Ru1–O2": 2.2, "Ru1–O3": 1.68, "Ru1–O4": 1.84, "Ru1–O5": 1.98}, "bader_charge_e": -1.39, "bader_charges_e": {"Ru1": 1.52, "O2": -0.8, "O3": -0.56, "O4": -0.75, "O5": -0.8}, "work_function_eV": {"the_layer_alone": 6.38, "with_it": 6.55}, "wavenumbers_cm-1": "24 109 120 134 169 208 282 346 373 419 451 517 530 663 926", "to_the_nearest_spectators_Å": ["O4–O(l) 2.75", "O2–O(l) 2.83", "Ru1–O(l) 2.93"], "structure_Å": "Ru1 0.00 0.00 2.08; O2 1.00 -1.85 1.44; O3 1.06 0.19 3.36; O4 -1.50 -1.02 1.78; O5 -1.12 1.57 1.64; Ru(s) 1.41 -0.68 -0.08; Ru(s) 0.02 1.66 0.00; Ru(s) -1.37 -0.73 -0.16; Ru(s) 0.06 -2.96 -0.03; Ru(s) -2.53 1.62 0.00; O(l) -3.91 -2.19 1.19; O(l) 0.08 -4.51 1.20; O(l) 1.45 2.39 1.19"}}, "notes": ["RuO4* is bound differently on the clean face (Ru to 3 Ru; O to 3 Ru (×2); O to 1 Ru (×2)), so the two faces' values are of unlike states.", "On the clean face, the saddle's mode hardly changes the reacting Ru–O distance, so it's mainly another motion, such as a turn, a slide or an approach to the slab."], "doubts": ["Some of these results are doubtful; see the notes after them."], "notes_on_the_results": {"doubts": ["In rev-vdW-DF2 3 of 5 starts of RuO4* on the clean face didn't stay as they were. The lowest of those became RuO2* + 2 O*, 0.89 eV below the given state, which may be short-lived.", "On PET-MAD 25 of 64 starts of RuO4* on the clean face broke up, so it may split as it lands. Its state is only the lowest that stayed whole.", "In RuO4* on the clean face one Ru–O bond is 2.38 Å, against another's 1.83, so that ligand has nearly left.", "In RuO4* on the clean face one Ru–O bond is 2.37 Å, against another's 1.83, so that ligand has nearly left.", "On a rigid slab the saddle has no imaginary mode, so its lowest one is left out of the rates."]}, "run_times": ["a search for a fragment's layers with the learned potential PET-MAD (82 atoms): 707 s on 16 vCPUs (AMD EPYC).", "anneals by molecular dynamics, and relaxations with a learned potential, and not DFT (74 atoms): 107 s on one shared H100.", "relaxations with a learned potential, and not DFT (74 atoms): 1 s on one shared H100.", "rev-vdW-DF2 relaxation of a slab in our DFT code, 5 runs (74 atoms): 36 to 295 s each on 16 vCPUs (AMD EPYC, Intel Xeon).", "rev-vdW-DF2 single point on a slab in our DFT code, with a search for lower electronic states, 3 runs (74 to 79 atoms): 18 to 265 s each on 16 vCPUs (AMD EPYC).", "a search for a fragment's poses with the learned potential PET-MAD (69 atoms): 310 s on 16 vCPUs (AMD EPYC).", "a search for a step's saddles with the learned potential PET-MAD, 2 runs (69 to 79 atoms): 649 to 673 s each on 16 vCPUs (AMD EPYC).", "a search for a fragment's poses among spectators with the learned potential PET-MAD (79 atoms): 517 s on 16 vCPUs (AMD EPYC).", "rev-vdW-DF2 search for a saddle and its ends in our DFT code, with the learned potential PET-MAD choosing the steps (79 atoms): 993 s on 16 vCPUs (AMD EPYC).", "r²SCAN+rVV10 single point on a slab in our DFT code, with a search for lower electronic states, 2 runs (74 to 79 atoms): 125 to 154 s each on 16 vCPUs (AMD EPYC).", "optB88-vdW single point on a slab in our DFT code, with a search for lower electronic states, 2 runs (74 to 79 atoms): 40 to 51 s each on 16 vCPUs (AMD EPYC).", "RPBE single point on a slab in our DFT code, with a search for lower electronic states, 2 runs (74 to 79 atoms): 29 to 33 s each on 16 vCPUs (AMD EPYC).", "rev-vdW-DF2 force constants of an adsorbate by finite differences in our DFT code (79 atoms): 588 s on 16 vCPUs (Intel Xeon)."]}